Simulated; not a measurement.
{"material": "amorphous Hf₀.₇Al₀.₃O₁.₅₉N₀.₁₈ on SiGe", "family": "amorphous insulators on silicon, germanium and other cubic channels", "design": {"channel": "SiGe", "host": "Hf", "guest": "Al", "share": 0.3, "nitrogen": 0.1}, "what": "one cell of amorphous Hf₀.₇Al₀.₃O₁.₅₉N₀.₁₈", "formula": "Al12Hf28N8O62", "method": "Quenched from the melt with the learned potential PET-MAD, which also gave the vibrations, and relaxed with its cell in r²SCAN (our DFT code). The gap with vibrations is from one snapshot, so its difference from the gap at rest is noisy. A gap is at Γ. It passes over one filled level for every 20 anions, and up to as many empty ones that are spread over fewer than ten atoms. The optical permittivity is from r²SCAN in VASP.", "check_against_measurements": {"summary": "This method failed its check, against internal photoemission from one group on 12 channels and photoemission from seven groups on silicon. Between channels, a change in the insulator's conduction edge over the channel's valence edge was 0.68 eV off (root mean square), where 0.5 was allowed and predicting no change gives 0.70. A change of insulator was 0.69 eV off for electrons, against 0.64, and 0.87 for holes, against 0.92. Without silica, both were about twice as far off as predicting no change. Against internal photoemission, the conduction edges of insulators other than silica lay 0.5 eV too low on silicon, on average, and 0.5 eV too high on germanium. Barriers for holes were 0.7 eV too high on average, and Al₂O₃'s and HfO₂'s on silicon 0.9 to 2.3 eV too high. Nine of the alloy channels weren't compared, SiGe among them. The channel's gap, which the barrier for electrons subtracts, is unchecked, as are the density, the permittivity and the bonds.", "properties": {}}, "caveats": ["By our own rule, a cell is partly crystallised if its cations' strongest Bragg peak is over half a perfect crystal's. Glassy ones have 0.15 to 0.4 of it, and some lie between.", "The hybrid's gaps of these glasses can miss those of real films by about 2 eV either way. Silica's is 9.9 eV against a measured 8.9 (Afanas'ev and Stesmans, 2000)."], "quench_ps": 13.8, "partly_crystallised": false, "density_g_cm3": 7.515, "optical_permittivity_zz": 3.884, "gap_ev": {"r2scan": 3.945, "hse06": 4.884, "dielectric_dependent_pbe0": 5.706, "dielectric_dependent_pbe0_with_vibrations": 5.62}, "cations": {"Al": {"anions_around": 4.667, "median_bond_angstrom": 1.843}, "Hf": {"anions_around": 6.179, "median_bond_angstrom": 2.119}}, "largest_force_left_ev_angstrom": 0.044, "structure_from_learned_potential": {"lattice_angstrom": [[11.271, 0.0, 0.0], [0.0, 11.271, 0.0], [0.0, 0.0, 11.271]], "sites_fractional": [["O", 0.3755, 0.9639, 0.6214], ["O", 0.8335, 0.655, 0.6534], ["O", 0.9754, 0.0484, 0.4633], ["O", 0.333, 0.4038, 0.0273], ["O", 0.3866, 0.2065, 0.5254], ["Al", 0.0775, 0.077, 0.111], ["O", 0.81, 0.9288, 0.0882], ["O", 0.7435, 0.2887, 0.8204], ["O", 0.8685, 0.519, 0.8539], ["Hf", 0.4477, 0.5885, 0.7173], ["N", 0.8342, 0.2967, 0.0431], ["Al", 0.2744, 0.7036, 0.2335], ["O", 0.9491, 0.9404, 0.7319], ["O", 0.0741, 0.0015, 0.2519], ["Hf", 0.0141, 0.1043, 0.6526], ["O", 0.5943, 0.4241, 0.4834], ["Al", 0.3653, 0.3102, 0.8897], ["Hf", 0.9339, 0.3702, 0.1925], ["Hf", 0.7673, 0.7774, 0.337], ["Hf", 0.2531, 0.3351, 0.5731], ["Hf", 0.9879, 0.6453, 0.9258], ["O", 0.4872, 0.0633, 0.2983], ["O", 0.1182, 0.4382, 0.4862], ["Hf", 0.6494, 0.2981, 0.9882], ["O", 0.1198, 0.3724, 0.2201], ["O", 0.3, 0.7107, 0.6788], ["O", 0.3969, 0.9915, 0.9049], ["O", 0.0149, 0.7627, 0.0473], ["O", 0.0785, 0.3371, 0.9472], ["O", 0.0616, 0.7166, 0.7766], ["O", 0.2302, 0.8522, 0.9009], ["Hf", 0.047, 0.8829, 0.3938], ["O", 0.9971, 0.2508, 0.7579], ["O", 0.6188, 0.7516, 0.2273], ["N", 0.6375, 0.1407, 0.0843], ["O", 0.6848, 0.9356, 0.3419], ["Hf", 0.3893, 0.2231, 0.3489], ["Hf", 0.9045, 0.3485, 0.8835], ["Hf", 0.7012, 0.7854, 0.0523], ["O", 0.2113, 0.0189, 0.0692], ["Hf", 0.1688, 0.4577, 0.0531], ["O", 0.8225, 0.4293, 0.5226], ["O", 0.3636, 0.6602, 0.1002], ["O", 0.2491, 0.3189, 0.749], ["O", 0.9271, 0.8152, 0.2805], ["Hf", 0.7122, 0.3191, 0.4058], ["O", 0.5812, 0.4276, 0.077], ["Hf", 0.8841, 0.9316, 0.9064], ["Hf", 0.3035, 0.8344, 0.5365], ["O", 0.2647, 0.191, 0.9269], ["O", 0.577, 0.1135, 0.7438], ["N", 0.7499, 0.0433, 0.8851], ["O", 0.7235, 0.6286, 0.4086], ["Hf", 0.4359, 0.5283, 0.4322], ["Al", 0.1443, 0.235, 0.8356], ["N", 0.242, 0.1512, 0.2859], ["Hf", 0.0017, 0.6713, 0.2], ["Hf", 0.6898, 0.5587, 0.5686], ["Al", 0.7332, 0.1429, 0.756], ["O", 0.9852, 0.1872, 0.1842], ["O", 0.5586, 0.2809, 0.2963], ["O", 0.1227, 0.2009, 0.5392], ["Hf", 0.9548, 0.7854, 0.6468], ["Hf", 0.5027, 0.8811, 0.2786], ["O", 0.223, 0.9397, 0.4087], ["Hf", 0.4536, 0.5464, 0.9973], ["O", 0.5166, 0.6344, 0.5487], ["N", 0.5553, 0.8888, 0.0353], ["O", 0.8079, 0.6672, 0.1761], ["Hf", 0.769, 0.029, 0.4767], ["Al", 0.2233, 0.7167, 0.8212], ["O", 0.9757, 0.0607, 0.9965], ["O", 0.1016, 0.8054, 0.5495], ["Al", 0.6107, 0.1436, 0.2427], ["O", 0.4999, 0.2305, 0.9191], ["O", 0.4389, 0.8213, 0.4254], ["O", 0.1398, 0.0773, 0.7861], ["Hf", 0.3821, 0.8305, 0.0095], ["Al", 0.7631, 0.6317, 0.8], ["Hf", 0.0752, 0.169, 0.3569], ["Al", 0.2435, 0.987, 0.2446], ["Al", 0.2438, 0.0267, 0.9077], ["Hf", 0.5121, 0.069, 0.5916], ["O", 0.8325, 0.1223, 0.6353], ["O", 0.9386, 0.3007, 0.3728], ["O", 0.6153, 0.6292, 0.0282], ["O", 0.4333, 0.4514, 0.8394], ["Al", 0.9628, 0.4363, 0.4516], ["O", 0.364, 0.4711, 0.599], ["N", 0.8174, 0.7547, 0.8953], ["Hf", 0.6581, 0.5531, 0.197], ["O", 0.1332, 0.7638, 0.2863], ["N", 0.3411, 0.8605, 0.1948], ["O", 0.7667, 0.4182, 0.2574], ["O", 0.1747, 0.5792, 0.1892], ["Al", 0.1777, 0.4854, 0.3329], ["O", 0.6511, 0.1701, 0.4919], ["O", 0.1678, 0.5899, 0.9235], ["O", 0.5073, 0.5445, 0.2753], ["O", 0.2877, 0.6151, 0.373], ["Hf", 0.8218, 0.1109, 0.1041], ["O", 0.7642, 0.1471, 0.2878], ["O", 0.4022, 0.6831, 0.8791], ["Hf", 0.5623, 0.0469, 0.9369], ["O", 0.9854, 0.5312, 0.3267], ["O", 0.6445, 0.9567, 0.5718], ["O", 0.9797, 0.5165, 0.0739], ["O", 0.3138, 0.3859, 0.3804], ["O", 0.8663, 0.8515, 0.493], ["N", 0.6266, 0.5776, 0.7436]]}, "structure_after_r2scan": {"lattice_angstrom": [[11.253, -0.001, 0.018], [-0.001, 11.43, 0.113], [0.018, 0.113, 11.04]], "sites_fractional": [["O", 0.3758, 0.9617, 0.6204], ["O", 0.8318, 0.6557, 0.6459], ["O", 0.9781, 0.0497, 0.4641], ["O", 0.3308, 0.4027, 0.037], ["O", 0.387, 0.2061, 0.5229], ["Al", 0.0805, 0.0848, 0.1085], ["O", 0.8105, 0.9264, 0.0871], ["O", 0.7396, 0.2896, 0.816], ["O", 0.8688, 0.5197, 0.8518], ["Hf", 0.4485, 0.5848, 0.7197], ["N", 0.8306, 0.2953, 0.0405], ["Al", 0.2736, 0.7043, 0.2332], ["O", 0.9522, 0.9431, 0.7307], ["O", 0.0717, 0.007, 0.2513], ["Hf", 0.0157, 0.1059, 0.6516], ["O", 0.5944, 0.4235, 0.4785], ["Al", 0.3615, 0.3104, 0.8974], ["Hf", 0.9311, 0.3686, 0.1903], ["Hf", 0.7662, 0.7814, 0.3371], ["Hf", 0.2566, 0.3322, 0.575], ["Hf", 0.9861, 0.6438, 0.9253], ["O", 0.4858, 0.062, 0.3097], ["O", 0.118, 0.4341, 0.4946], ["Hf", 0.6446, 0.2983, 0.9894], ["O", 0.1165, 0.3728, 0.2268], ["O", 0.3005, 0.7072, 0.6777], ["O", 0.3968, 0.9953, 0.9066], ["O", 0.0144, 0.7602, 0.0449], ["O", 0.0735, 0.3411, 0.949], ["O", 0.0618, 0.7156, 0.774], ["O", 0.2348, 0.8497, 0.8943], ["Hf", 0.0473, 0.886, 0.3916], ["O", 0.9968, 0.2502, 0.7574], ["O", 0.6183, 0.7568, 0.2274], ["N", 0.6366, 0.1374, 0.0873], ["O", 0.6855, 0.9403, 0.3363], ["Hf", 0.3885, 0.2259, 0.3421], ["Hf", 0.8999, 0.3495, 0.8771], ["Hf", 0.7029, 0.7843, 0.0476], ["O", 0.2067, 0.0108, 0.0683], ["Hf", 0.1669, 0.4573, 0.0559], ["O", 0.8211, 0.4258, 0.5278], ["O", 0.3598, 0.6614, 0.1002], ["O", 0.2508, 0.318, 0.7553], ["O", 0.9279, 0.8135, 0.2819], ["Hf", 0.7139, 0.3173, 0.4078], ["O", 0.5872, 0.4289, 0.0785], ["Hf", 0.8872, 0.9339, 0.9073], ["Hf", 0.3019, 0.8348, 0.5374], ["O", 0.258, 0.1918, 0.9391], ["O", 0.578, 0.1107, 0.7436], ["N", 0.7557, 0.0484, 0.8866], ["O", 0.7207, 0.6264, 0.399], ["Hf", 0.4337, 0.5266, 0.4306], ["Al", 0.1412, 0.2358, 0.8407], ["N", 0.2434, 0.1503, 0.2765], ["Hf", 0.0015, 0.6716, 0.2031], ["Hf", 0.6893, 0.5552, 0.5662], ["Al", 0.7333, 0.1459, 0.7537], ["O", 0.9864, 0.1913, 0.1804], ["O", 0.5615, 0.276, 0.2947], ["O", 0.1275, 0.2004, 0.5366], ["Hf", 0.9505, 0.7882, 0.6488], ["Hf", 0.5018, 0.8827, 0.2805], ["O", 0.2243, 0.9391, 0.405], ["Hf", 0.4546, 0.5454, 0.0067], ["O", 0.5175, 0.6292, 0.546], ["N", 0.5589, 0.8861, 0.0246], ["O", 0.8083, 0.6711, 0.1754], ["Hf", 0.7718, 0.03, 0.475], ["Al", 0.2207, 0.7148, 0.8195], ["O", 0.9773, 0.0635, 0.9942], ["O", 0.0991, 0.8078, 0.551], ["Al", 0.6137, 0.1368, 0.2511], ["O", 0.4957, 0.2303, 0.9209], ["O", 0.4385, 0.8154, 0.4273], ["O", 0.1429, 0.0808, 0.7866], ["Hf", 0.386, 0.8276, 0.0024], ["Al", 0.7634, 0.6314, 0.7962], ["Hf", 0.078, 0.1719, 0.3537], ["Al", 0.2444, 0.9857, 0.2382], ["Al", 0.2446, 0.0276, 0.9081], ["Hf", 0.5118, 0.068, 0.5884], ["O", 0.8337, 0.1249, 0.6328], ["O", 0.9372, 0.3016, 0.3762], ["O", 0.6164, 0.6303, 0.0322], ["O", 0.4324, 0.4516, 0.848], ["Al", 0.9628, 0.4333, 0.4578], ["O", 0.3662, 0.4672, 0.6012], ["N", 0.8205, 0.756, 0.8866], ["Hf", 0.6611, 0.5569, 0.2044], ["O", 0.1342, 0.7671, 0.283], ["N", 0.3442, 0.8599, 0.1918], ["O", 0.7682, 0.4191, 0.2578], ["O", 0.1723, 0.5794, 0.1904], ["Al", 0.1716, 0.4881, 0.3381], ["O", 0.6506, 0.169, 0.4926], ["O", 0.1683, 0.5891, 0.9229], ["O", 0.5014, 0.5462, 0.2669], ["O", 0.2841, 0.6137, 0.3765], ["Hf", 0.8219, 0.1099, 0.1008], ["O", 0.7689, 0.1461, 0.2913], ["O", 0.4108, 0.6809, 0.8799], ["Hf", 0.5641, 0.048, 0.9359], ["O", 0.9906, 0.5347, 0.3363], ["O", 0.6441, 0.9568, 0.5706], ["O", 0.9775, 0.5174, 0.0777], ["O", 0.3118, 0.3849, 0.3795], ["O", 0.8623, 0.8566, 0.4929], ["N", 0.628, 0.5717, 0.7438]]}, "run_times": ["r²SCAN and HSE06 on the channel's crystal in our DFT code (8 atoms): 40 s on 16 vCPUs (AMD EPYC).", "melt, quench and vibrations of the glass with PET-MAD, 6 runs (110 atoms): 923 to 3,833 s each on 4 vCPUs (AMD EPYC, Intel Xeon).", "r²SCAN relaxation of the glass in our DFT code, 6 runs (110 atoms): 188 to 719 s each on 16 vCPUs (AMD EPYC, Intel Xeon).", "levels of the glass in our DFT code, once with HSE06 and twice with dielectric-dependent PBE0, 6 runs (110 atoms): 466 to 1,047 s each on 16 vCPUs (AMD EPYC, Intel Xeon).", "melt and quench of the insulator on the channel with PET-MAD, 10 runs (225 atoms): 589 to 947 s each on 16 vCPUs (AMD EPYC, Intel Xeon).", "r²SCAN relaxation of the stack in our DFT code, 10 runs (225 atoms): 193 to 536 s each on 16 vCPUs (AMD EPYC, Intel Xeon)."]}